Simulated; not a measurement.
{"material": "amorphous SiO₂/largely crystalline HfO₂ with an oxide layer of 50% Lu and 50% Ti", "family": "dipole layers between amorphous silica and largely crystalline hafnia", "design": {"dopant": "Lu", "codopant": "Ti", "share": 50}, "added_cations_1e14_per_cm2": {"Lu": 3.63, "Ti": 3.63}, "method": "Learned potentials made this structure. NEP89 quenched the two films, and PET-MAD relaxed them, and then, with every mass set to 25 u, melted the middle of the stack at 5000 K, held it at 3200 K for 4.5 ps, cooled it to 1400 K in 9 ps and then to 100 K, and relaxed it. r²SCAN at 500 eV (PAW, Γ point, dipole correction) then relaxed it for up to 12 steps, towards 0.12 eV/Å. Atoms tagged 0 stayed where the potentials put them, and those tagged 2 moved as one body. The undoped stacks' and crystalline oxides' values were calculated beforehand in the DFT code, with the same PAW files. A threshold shift is the vacuum step of a blank, which is the same stack with a layer of HfO₂, less this stack's.", "check_against_measurements": "This method missed its check: for six elements, differences between mean shifts were 0.32 V off, where 0.25 was allowed and predicting no change gives 0.44. That supports a large change's direction, and not its size. The other quantities are unchecked. No measured shift was compared for Lu. Measured with Ti alone, in other stacks: about +0.25 V for 1 nm of its oxide (Maeng et al., Applied Physics Letters 96, 082905, 2010).", "limits": "There is no silicon channel, gate metal or fixed charge, and the layer was put at the interface by hand. The potentials have no explicit long-range electrostatics. PET-MAD's energies favour large dipoles more than r²SCAN's do, so it probably exaggerates differences between layers. The slab's free faces can set its gap. The melt's height is fixed by an assumed volume for each oxide, which the added thickness mostly repeats.", "note": "This is one small glass. Its step scatters from glass to glass by 0.6 to 1.2 V, depending on the layer, so only the mean of many is a prediction. A state's shares are as the DFT code divides it among the atoms, and another division would give other shares.", "zero_of_the_shifts": "The blank only adds HfO₂ to HfO₂, which should shift nothing, yet its vacuum step lies 0.26 ± 0.05 V from that of the stack with no layer, for an unknown cause. So the zero of these shifts is unsure by about that much, and those from the blank were mostly more negative than the measured ones. This layer's mean shift is negative from the blank and positive from the stack with no layer, so the calculation doesn't show which way it moves a threshold.", "threshold_shift_of_all_cells_V": {"mean": -0.128, "standard_error": 0.069, "cells": 127, "mean_from_the_stack_with_no_layer": 0.135}, "r2SCAN": {"vacuum_step_hafnia_less_silica_eV": -1.059, "slab_gap_eV": 3.104, "highest_filled_state_shares": {"O": 0.95, "Si": 0.0, "Hf": 0.04, "Ti": 0.0, "Lu": 0.0}, "lowest_empty_state_shares": {"O": 0.22, "Si": 0.02, "Hf": 0.0, "Ti": 0.75, "Lu": 0.01}, "threshold_shift_V": -0.485, "largest_force_left_eV_per_angstrom": 0.099, "dopants": {"Lu": {"effective_coordination_number": 4.96, "oxygen_bond_angstrom": 2.2, "share_of_its_oxygens_on_Si": 0.56, "share_of_its_oxygens_on_Hf": 0.38}, "Ti": {"effective_coordination_number": 4.06, "oxygen_bond_angstrom": 1.853, "share_of_its_oxygens_on_Si": 0.5, "share_of_its_oxygens_on_Hf": 0.31}}, "Si_O_Si_bridges": 39, "oxygens_on_one_Si": 18, "O_O_bonds": 0}, "structure_from_the_learned_potentials": {"cell_angstrom": [10.5, 10.5, 29.0], "elements": "O Si Si Si O O O Si O O O O O O O Si O O Si Si O O Si O O Si O O Si O Si O Si O Si O O O Si O O O O O Si Si O O O Si O O O O Si O O Si O O O O O Si O Si O Si Si Si O O O O O Hf O Hf O O Hf Hf Hf Hf Hf O O O Hf O O O O Hf O Hf O O O O O O O O O O O O O Hf O Hf Hf O Hf Hf O O O O Hf Hf O O O Hf O O Hf O Hf Hf Hf O O O Hf O O O O Hf O O O O Ti O O O Lu O Lu O O O O O Lu O Ti Lu O O Ti Ti", "tags": "1110101001101010110001001000111010000111111011110110101010000101001110101111211111112121212222212212122212221221222111112111222111222211221221211111111111111111111111", "positions_angstrom": [[1.47, 9.724, 14.788], [6.032, 9.208, 10.375], [0.475, 8.389, 15.068], [6.634, 8.382, 7.457], [6.112, 1.786, 12.705], [3.826, 2.789, 8.772], [6.808, 8.819, 11.735], [9.465, 2.589, 8.224], [0.504, 2.255, 7.761], [9.302, 5.747, 12.793], [9.452, 8.782, 15.087], [0.215, 10.23, 7.718], [1.97, 9.666, 12.058], [9.564, 5.928, 6.037], [5.657, 0.304, 10.493], [0.152, 10.073, 6.083], [0.169, 3.23, 12.235], [6.339, 2.88, 10.441], [8.408, 1.641, 5.788], [4.251, 2.934, 7.232], [5.741, 6.997, 7.459], [2.13, 1.409, 13.477], [5.97, 5.375, 7.38], [7.142, 5.053, 6.316], [6.929, 5.358, 11.392], [5.689, 0.572, 6.05], [8.088, 7.968, 6.914], [10.138, 7.206, 8.348], [0.243, 3.776, 10.702], [0.636, 7.366, 13.779], [6.107, 4.461, 10.34], [8.391, 1.663, 7.423], [3.416, 3.32, 10.217], [6.766, 9.087, 8.899], [2.854, 0.858, 6.096], [1.548, 0.157, 5.423], [4.211, 0.313, 5.38], [1.077, 0.395, 9.929], [0.563, 6.756, 9.605], [7.353, 4.104, 13.614], [4.402, 4.707, 10.513], [9.824, 9.927, 11.922], [1.856, 3.599, 10.319], [4.683, 4.481, 6.933], [0.646, 9.703, 11.049], [2.354, 10.312, 13.481], [7.118, 6.869, 13.593], [9.711, 2.793, 9.85], [3.076, 2.492, 6.17], [3.438, 4.245, 16.449], [10.464, 5.37, 10.344], [6.43, 4.784, 8.815], [4.701, 8.294, 10.337], [9.149, 4.119, 7.828], [7.671, 5.53, 12.886], [2.651, 0.53, 7.706], [2.109, 6.446, 9.344], [9.586, 7.378, 6.814], [9.504, 0.503, 5.389], [8.792, 3.213, 5.389], [6.974, 1.133, 5.199], [3.952, 2.202, 11.249], [6.045, 9.573, 6.544], [5.517, 1.704, 11.213], [5.433, 1.809, 7.086], [8.686, 4.574, 6.334], [0.595, 8.13, 10.528], [6.136, 3.031, 13.772], [0.134, 5.816, 13.77], [1.196, 0.878, 8.34], [4.686, 3.439, 16.992], [10.424, 8.464, 5.917], [8.703, 2.634, 20.044], [10.053, 7.89, 18.275], [1.301, 2.737, 20.195], [8.36, 6.661, 18.554], [10.112, 1.349, 21.986], [3.073, 4.034, 19.633], [4.842, 8.063, 20.174], [1.409, 7.805, 16.287], [4.893, 1.693, 18.129], [10.152, 4.12, 19.71], [9.993, 9.386, 19.658], [6.526, 9.265, 19.665], [6.612, 5.128, 23.374], [2.546, 4.957, 17.623], [4.863, 9.08, 23.739], [10.116, 0.285, 18.119], [4.863, 7.712, 22.268], [6.769, 8.006, 18.127], [3.107, 3.877, 21.788], [6.611, 6.595, 21.98], [10.115, 3.877, 21.791], [10.111, 5.126, 23.377], [3.109, 1.348, 21.983], [8.487, 1.618, 18.259], [4.859, 3.83, 23.739], [1.364, 9.076, 23.74], [4.888, 10.473, 19.299], [10.11, 6.596, 21.984], [2.499, 10.235, 17.878], [1.364, 3.829, 23.751], [1.361, 1.019, 23.801], [8.361, 1.023, 23.8], [6.796, 9.753, 14.369], [8.358, 6.274, 23.798], [6.618, 3.875, 21.791], [4.862, 1.021, 23.793], [2.976, 2.366, 18.358], [4.862, 2.462, 22.267], [6.619, 9.125, 21.785], [1.316, 1.274, 18.662], [1.361, 7.711, 22.266], [1.36, 6.273, 23.798], [8.362, 7.713, 22.266], [1.293, 6.746, 18.272], [6.647, 2.564, 18.567], [8.363, 5.233, 19.983], [10.165, 5.285, 15.209], [1.38, 5.307, 19.792], [10.112, 10.373, 23.371], [3.119, 9.182, 19.642], [1.436, 7.925, 20.002], [4.693, 5.278, 19.414], [3.113, 6.597, 21.984], [6.614, 10.376, 23.37], [10.114, 9.125, 21.784], [3.197, 7.792, 18.049], [6.455, 4.24, 19.623], [8.176, 10.472, 19.649], [1.361, 2.464, 22.275], [8.364, 2.466, 22.273], [3.111, 10.372, 23.37], [8.367, 3.831, 23.75], [4.525, 0.4, 16.418], [4.788, 8.108, 15.878], [3.11, 5.125, 23.375], [6.615, 1.347, 21.98], [2.611, 3.671, 15.162], [4.863, 6.273, 23.801], [8.365, 9.079, 23.741], [3.187, 9.208, 16.241], [3.111, 9.124, 21.783], [1.322, 10.442, 20.116], [4.101, 5.589, 15.664], [0.133, 2.645, 15.135], [6.222, 0.446, 15.625], [10.014, 5.374, 17.911], [8.407, 3.092, 16.681], [3.883, 6.634, 12.971], [3.493, 6.793, 10.805], [6.852, 5.429, 17.951], [5.108, 6.693, 17.622], [10.488, 2.831, 18.042], [4.779, 3.931, 13.496], [7.084, 0.473, 17.185], [3.77, 9.728, 14.015], [8.343, 7.963, 20.175], [8.443, 8.92, 13.183], [1.563, 5.014, 13.352], [3.515, 5.145, 13.971], [5.367, 8.2, 13.755], [6.284, 2.195, 15.129], [4.768, 2.802, 20.127], [1.209, 2.957, 13.809], [9.914, 3.849, 16.449]]}, "structure_after_r2SCAN": {"cell_angstrom": [10.5, 10.5, 29.0], "elements": "O Si Si Si O O O Si O O O O O O O Si O O Si Si O O Si O O Si O O Si O Si O Si O Si O O O Si O O O O O Si Si O O O Si O O O O Si O O Si O O O O O Si O Si O Si Si Si O O O O O Hf O Hf O O Hf Hf Hf Hf Hf O O O Hf O O O O Hf O Hf O O O O O O O O O O O O O Hf O Hf Hf O Hf Hf O O O O Hf Hf O O O Hf O O Hf O Hf Hf Hf O O O Hf O O O O Hf O O O O Ti O O O Lu O Lu O O O O O Lu O Ti Lu O O Ti Ti", "tags": "1110101001101010110001001000111010000111111011110110101010000101001110101111211111112121212222212212122212221221222111112111222111222211221221211111111111111111111111", "positions_angstrom": [[1.456, 9.824, 14.574], [5.908, 9.302, 10.282], [0.481, 8.466, 14.804], [6.634, 8.382, 7.457], [6.124, 1.835, 12.688], [3.826, 2.789, 8.772], [6.598, 8.828, 11.664], [9.465, 2.589, 8.224], [0.504, 2.255, 7.761], [9.256, 5.977, 12.587], [9.452, 8.816, 14.844], [0.215, 10.23, 7.718], [2.001, 9.676, 11.949], [9.564, 5.928, 6.037], [5.685, 0.416, 10.416], [0.152, 10.073, 6.083], [0.0, 3.36, 12.242], [6.325, 2.99, 10.481], [8.408, 1.641, 5.788], [4.251, 2.934, 7.232], [5.741, 6.997, 7.459], [2.022, 1.54, 13.288], [5.97, 5.375, 7.38], [7.142, 5.053, 6.316], [6.847, 5.497, 11.335], [5.689, 0.572, 6.05], [8.088, 7.968, 6.914], [10.138, 7.206, 8.348], [0.208, 3.753, 10.682], [0.706, 7.44, 13.537], [6.01, 4.553, 10.335], [8.391, 1.663, 7.423], [3.386, 3.357, 10.202], [6.766, 9.087, 8.899], [2.854, 0.858, 6.096], [1.548, 0.157, 5.423], [4.211, 0.313, 5.38], [1.094, 0.368, 9.899], [0.641, 6.608, 9.45], [7.408, 4.183, 13.509], [4.318, 4.764, 10.485], [9.819, 9.638, 11.64], [1.804, 3.499, 10.331], [4.683, 4.481, 6.933], [0.726, 9.598, 10.91], [2.352, 10.467, 13.306], [7.094, 6.946, 13.543], [9.682, 2.755, 9.847], [3.076, 2.492, 6.17], [3.329, 4.528, 16.179], [10.465, 5.339, 10.268], [6.43, 4.784, 8.815], [4.507, 8.526, 10.123], [9.149, 4.119, 7.828], [7.642, 5.63, 12.784], [2.651, 0.53, 7.706], [2.139, 6.196, 9.108], [9.586, 7.378, 6.814], [9.504, 0.503, 5.389], [8.792, 3.213, 5.389], [6.974, 1.133, 5.199], [3.946, 2.247, 11.241], [6.045, 9.573, 6.544], [5.515, 1.785, 11.197], [5.433, 1.809, 7.086], [8.686, 4.574, 6.334], [1.015, 8.002, 10.389], [6.161, 3.133, 13.696], [0.2, 5.895, 13.409], [1.196, 0.878, 8.34], [4.584, 3.756, 16.76], [10.424, 8.464, 5.917], [8.501, 2.935, 19.769], [9.948, 8.114, 17.989], [1.19, 2.988, 19.913], [8.248, 6.903, 18.268], [9.989, 1.616, 21.696], [2.964, 4.282, 19.358], [4.746, 8.321, 19.87], [1.362, 7.9, 16.046], [4.746, 1.95, 17.823], [10.027, 4.383, 19.44], [9.897, 9.61, 19.383], [6.426, 9.544, 19.37], [6.489, 5.395, 23.085], [2.45, 5.24, 17.354], [4.74, 9.347, 23.45], [9.998, 0.505, 17.866], [4.74, 7.979, 21.979], [6.673, 8.241, 17.866], [2.985, 4.145, 21.499], [6.489, 6.863, 21.69], [9.992, 4.144, 21.502], [9.988, 5.394, 23.088], [2.987, 1.616, 21.694], [8.352, 1.818, 18.026], [4.736, 4.098, 23.45], [1.242, 9.344, 23.451], [4.762, 10.733, 19.026], [9.988, 6.864, 21.695], [2.372, 10.476, 17.606], [1.241, 4.097, 23.462], [1.238, 1.286, 23.512], [8.239, 1.29, 23.51], [6.796, 9.824, 14.221], [8.235, 6.542, 23.509], [6.496, 4.142, 21.502], [4.74, 1.288, 23.504], [2.84, 2.626, 18.051], [4.74, 2.729, 21.978], [6.496, 9.392, 21.496], [1.194, 1.51, 18.394], [1.238, 7.978, 21.976], [1.238, 6.54, 23.509], [8.24, 7.981, 21.977], [1.186, 6.991, 18.015], [6.518, 2.77, 18.247], [8.267, 5.51, 19.711], [10.342, 5.166, 14.792], [1.25, 5.549, 19.515], [9.989, 10.641, 23.082], [3.016, 9.457, 19.379], [1.303, 8.195, 19.727], [4.596, 5.507, 19.198], [2.991, 6.864, 21.694], [6.491, 10.644, 23.081], [9.991, 9.393, 21.495], [3.086, 8.051, 17.819], [6.37, 4.442, 19.337], [8.086, 10.738, 19.445], [1.238, 2.731, 21.986], [8.241, 2.733, 21.983], [2.988, 10.64, 23.081], [8.244, 4.098, 23.46], [4.449, 0.576, 16.215], [4.722, 8.307, 15.711], [2.988, 5.393, 23.086], [6.493, 1.615, 21.691], [2.529, 3.868, 14.92], [4.741, 6.541, 23.512], [8.242, 9.347, 23.452], [3.117, 9.406, 16.042], [2.988, 9.392, 21.494], [1.22, 10.707, 19.857], [3.955, 5.833, 15.332], [0.162, 2.582, 15.142], [6.167, 0.526, 15.444], [9.892, 5.583, 17.584], [8.318, 3.254, 16.382], [3.925, 6.792, 12.725], [3.198, 7.12, 10.676], [6.744, 5.647, 17.693], [5.003, 6.932, 17.469], [10.32, 3.041, 17.841], [4.836, 4.052, 13.364], [7.016, 0.55, 17.01], [3.787, 9.947, 13.835], [8.235, 8.224, 19.881], [8.368, 8.864, 13.009], [1.633, 5.16, 12.912], [3.509, 5.275, 13.638], [5.318, 8.313, 13.611], [6.229, 2.323, 15.078], [4.648, 3.035, 19.826], [1.112, 3.072, 13.769], [9.842, 3.977, 16.217]]}, "run_times": ["melt and quench of 2 cells with the learned potential PET-MAD, 64 runs (166 atoms): 2,174 to 5,168 s each on 4 vCPUs (AMD EPYC, Intel Xeon).", "r²SCAN relaxation, 128 runs (166 atoms): 127 to 1,199 s each on 16 vCPUs (AMD EPYC, Intel Xeon).", "HSE06 single point, 3 runs (166 atoms): 508 to 997 s each on 16 vCPUs (AMD EPYC, Intel Xeon)."]}